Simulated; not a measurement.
{"formula": "Ag3NpF8", "space_group": "I4/mmm", "property": "magnetic ground state among collinear orders", "method": {"name": "r²SCAN", "program": "dft", "known_error": "On compounds of Ce, Yb and the actinides in our tests, it told rightly whether a magnet has a net moment or is an antiferromagnet in 29 of 41, and gave moments to 30 of 43 that have no magnetic order."}, "notes": ["The moments are spins alone, and a site's is that within a sphere whose radius is about 0.4 of its atom's shortest bond.", "A label such as Ag1 counts that element's sites, in the structure's order.", "The values with spin–orbit coupling rest on a further run, with no atom moved and the spins started along c. All the others leave it out. A small change in an actinide's spin doesn't show that the coupling matters little.", "The polarisation is averaged over about 0.1 eV.", "A partly filled 5f shell has several states in r²SCAN, and a calculation can end in one that is up to 0.1 eV per atom above the lowest, with another gap and another ranking of the magnetic orders.", "The moments on neptunium are the spins alone, without the orbital moment, which opposes the spin and is usually as large or larger. The real moments on neptunium, and their order, may be quite different, or they may vanish.", "Without a U, r²SCAN can turn an insulating oxide or halide with moments into a metal.", "r²SCAN can give a metal moments that are too large, or that the real one lacks, and can choose the wrong order."], "caution": "Some of these results are doubtful; see the notes after them.", "structure": {"cell": {"a": 5.578, "c": 11.17}, "sites": [["Ag", "2a", 0, 0, 0], ["Ag", "4d", 0, 0.5, 0.25], ["Np", "2b", 0, 0, 0.5], ["F", "16m", 0.2313, 0.2313, 0.3849]], "relaxed_in": "r²SCAN", "starting_structure": "a calculated one, made by putting other elements into a structure from the Materials Project or the Crystallography Open Database and relaxing it with the learned potential PET-OMat"}, "values": {"magnetic_order": "ferromagnetic", "kind_of_order_is_decided_in_this_method": true, "net_moment_μB_per_formula_unit": 2.0, "magnetisation_T": 0.13, "site_moments_μB": {"Ag1": -0.15, "Ag2": -0.13, "Np": 2.28}, "spin_polarisation_at_fermi_level_percent": 100, "whole_band_gap_of_the_insulating_spin_eV": 2.5, "with_spin_orbit": {"sizes_of_spin_moments_μB": {"Ag": 0.12, "Np": 2.14}, "net_spin_moment_μB_per_formula_unit": 1.92}, "without_it_on_the_same_k_points": {"sizes_of_spin_moments_μB": {"Ag": 0.14, "Np": 2.28}, "net_spin_moment_μB_per_formula_unit": 2.0}, "list_of_orders": [{"order": "parallel spins", "energy_meV_per_magnetic_atom": 0}, {"order": "spins opposed in none of the Np–Np pairs at 5.58 Å and all at 6.84 Å", "energy_meV_per_magnetic_atom": 7.9}, {"order": "spins opposed in half of the Np–Np pairs at 5.58 Å and half at 6.84 Å", "energy_meV_per_magnetic_atom": 51}, {"order": "spins opposed in all of the Np–Np pairs at 5.58 Å and half at 6.84 Å", "energy_meV_per_magnetic_atom": 68}]}, "ground_state": {"method": "r²SCAN", "program": "dft", "energy_above_hull_meV_per_atom": 0}, "notes_on_the_results": {"notes": ["By their coarse meshes of k-points, the list's energies can be several meV off.", "This is the lowest state found from 16 collinear starts. The list's distances and energies, per Np, are from rougher runs with fewer k-points, on the structure relaxed from parallel spins. With the two compared states relaxed and with the full k-points, the best other state lies 8.2 meV per Np higher. The list leaves out the state without moments, which lies at +1844.", "The ground state's Fermi level lies about 0.2 eV below a gap of about 1.2 eV, with 1 hole between them for every 12 atoms. It is a half-metal, with its gap in the minority spin. r²SCAN puts the filled 5f levels of neptunium too high and the empty ones too low, which can close a gap, and then makes its magnetic order and spin polarisation unreliable."]}}